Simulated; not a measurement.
{"formula": "La3BiS6", "space_group": "R-3", "property": "spin–orbit splittings at the band edges", "method": {"name": "r²SCAN with spin–orbit coupling", "program": "dft", "known_error": "In our tests on 11 semiconductors with no atom heavier than tellurium, r²SCAN's split-off energies were typically 5% under the measured ones (in Carrier and Wei, arXiv:cond-mat/0403409), while its gaps are usually too narrow, and its spin splittings have had only one test against measurement (Sakano et al., arXiv:1205.3005)."}, "notes": ["The bands, and so the gap, were made self-consistent with spin–orbit coupling, with no atom moved.", "The crystal has an inversion, which with time reversal keeps every level twofold, so no band's spins are split.", "Coordinates of k are in the reciprocal axes of the conventional cell.", "The remaining notes are on the crystal's structure and ground state.", "Without spin–orbit coupling, the gap in r²SCAN+rVV10 of a compound of Pb, Bi or Po can be far wider than the real one, as it is in PbTe and Bi₂Te₃.", "With spin–orbit coupling a gap in r²SCAN+rVV10 is usually too narrow, so it needn't be nearer the real one than the gap without."], "values": {"r²SCAN_gap_without_the_coupling_eV": 2.62, "r²SCAN_gap_with_the_coupling_eV": 1.98, "valence_top_at": "zone-boundary point k = (0.5, 0.5, 0)", "conduction_bottom_at": "Γ", "valence_spin_splitting_meV": 0, "valence_spin_splitting_coefficient_α_eV_Å": 0, "conduction_spin_splitting_meV": 0, "conduction_spin_splitting_coefficient_α_eV_Å": 0}, "structure": {"cell": {"a": 11.995, "c": 14.15}, "sites": [["La", "18f", 0.0471, 0.2689, 0.2036], ["Bi", "3a", 0, 0, 0], ["Bi", "3b", 0, 0, 0.5], ["S", "18f", 0.0222, 0.2124, 0.4009], ["S", "18f", 0.031, 0.1912, 0.876]], "relaxed_in": "r²SCAN+rVV10", "starting_structure": "a calculated one from the Alexandria database"}, "ground_state": {"method": "r²SCAN+rVV10", "program": "dft", "energy_above_hull_meV_per_atom": 78, "magnetic_order": "none"}, "notes_on_the_results": {"notes": ["Without the coupling, neither edge is a threefold level that lies clear of the other bands, so no split-off energy is given."]}, "run_times": {"this_property": ["r²SCAN single point (20 atoms, 3×3×3 k-mesh): 16 s on 4 vCPUs (AMD EPYC).", "r²SCAN single point (20 atoms, 81 k-points): 10 s on 16 vCPUs (AMD EPYC).", "r²SCAN single point with band energies, 2 runs (20 atoms, 3×3×3 k-mesh): 12 s (bands at 12 k-points) and 16 s (bands at 35 k-points) on 16 vCPUs (AMD EPYC).", "r²SCAN+SOC single point with band energies (20 atoms, 3×3×3 k-mesh, with a search for the band edges over many further k-points): 30 s on 16 vCPUs (AMD EPYC).", "Together these used 19 vCPU-minutes."]}}